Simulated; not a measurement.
{"formula": "Ca2Cu3ZnP4", "space_group": "P-4m2", "property": "relaxed structure and formation energy", "method": {"name": "r²SCAN", "program": "dft", "known_error": "On compounds other than oxides and halides in our tests, it missed measured formation enthalpies by 0.06 eV per atom and volumes by 1.6% on average. Its competing phases and elements may have used any of our builds. Put on one zero, their energies agreed within 0.13 meV per atom in nine of ten, but about one magnetic run in fifty ended in another state."}, "notes": ["A learned potential took the relaxation's first steps, and DFT finished it. No distortion of lower symmetry was looked for, except any that an order of spins or orbitals brings, so the crystal may be unstable against one.", "The hull is built from a list of measured and predicted phases of these elements, in the same method. Most of those were relaxed by a learned potential and then loosely by DFT, which in a few left the potential's cell as it was.", "In our tests the cohesive energies of 22 transition metals missed by 0.4 eV per atom on average, and a compound carries its elements' errors in proportion.", "The states at the Fermi level are averaged over about 0.1 eV.", "A label such as Cu1 counts that element's sites, in the structure's order.", "Our list of phases has no other structure of this formula, so none was compared."], "values": {"formation_energy_eV_per_atom": -0.634, "energy_above_hull_meV_per_atom": 81, "cohesive_energy_eV_per_atom": 3.72, "band_gap_eV": 0.0, "states_at_fermi_level_per_eV_per_atom": 0.12, "unenhanced_sommerfeld_coefficient_mJ_per_K2_per_mol_of_atoms": 0.29, "density_g_per_cm3": 4.7, "volume_Å3_per_atom": 16.25, "magnetic_order": "none", "dimensions_of_bonding": 3, "is_polar": false, "nearest_neighbours_Å": {"Cu–P": 2.3, "Zn–P": 2.46, "Ca–Cu": 3.1}, "neighbours": {"Ca": "6 Cu (4 at 3.10 and 2 at 3.26 Å), 8 P (4 at 3.10 and 4 at 3.11 Å) and 2 Zn at 3.26 Å", "Cu1": "4 P at 2.46 Å, 4 Zn at 2.88 Å and 4 Ca at 3.26 Å [CuP₄ tetrahedron]", "Cu2": "5 P (1 at 2.30 and 4 at 2.37 Å) and 4 Ca at 3.10 Å [distorted CuP₅ square pyramid]", "Zn": "4 P at 2.46 Å, 4 Cu at 2.88 Å and 4 Ca at 3.26 Å [ZnP₄ tetrahedron]", "P1 and P2": "4 Cu at 2.37 Å and 4 Ca at 3.10 Å", "P3": "3 Cu (1 at 2.30 and 2 at 2.46 Å), 2 Zn at 2.46 Å and 4 Ca at 3.11 Å"}, "shortest_distances_of_other_pairs_Å": {"Cu–Cu": 3.76}, "lowest_mixture_of_other_formulas": [{"formula": "Ca2Cu3P4", "space_group": "Ibam", "share_of_atoms": 0.54, "formation_energy_eV_per_atom": -0.733, "structure_is_from": "OQMD"}, {"formula": "CaZn2P2", "space_group": "P-3m1", "share_of_atoms": 0.25, "formation_energy_eV_per_atom": -0.847, "structure_is_from": "the Materials Project"}, {"formula": "CaCu4P2", "space_group": "P4_2/mnm", "share_of_atoms": 0.21, "formation_energy_eV_per_atom": -0.514, "structure_is_from": "the Materials Project"}], "energy_above_that_mixture_meV_per_atom": 81}, "structure": {"cell": {"a": 4.076, "c": 9.777}, "sites": [["Ca", "2g", 0, 0.5, 0.2608], ["Cu", "1a", 0, 0, 0], ["Cu", "2g", 0, 0.5, 0.6235], ["Zn", "1b", 0.5, 0.5, 0], ["P", "1c", 0.5, 0.5, 0.5], ["P", "1d", 0, 0, 0.5], ["P", "2g", 0, 0.5, 0.8588]], "relaxed_in": "r²SCAN", "before_relaxation": {"source": "a calculated one from the Alexandria database", "space_group": "P-4m2", "cell": {"a": 4.097, "c": 9.868}, "sites": [["Ca", "2g", 0, 0.5, 0.2605], ["Cu", "1a", 0, 0, 0], ["Cu", "2g", 0, 0.5, 0.6242], ["Zn", "1b", 0.5, 0.5, 0], ["P", "1c", 0.5, 0.5, 0.5], ["P", "1d", 0, 0, 0.5], ["P", "2g", 0, 0.5, 0.8583]]}}, "notes_on_the_results": {"notes": ["Through its 8 P, Ca shares faces with 4 Ca and 5 Cu, edges with 4 Ca, 2 Cu and 2 Zn, and corners with 4 Ca, 8 Cu and 4 Zn. Through its 4 P, Cu1 shares edges with 4 Ca and 4 Zn, and corners with 8 Ca and 8 Cu (Cu–P–Cu 112 to 124°). Through its 5 P, Cu2 shares faces with 5 Ca, edges with 4 Cu, and corners with 4 Ca, 6 Cu (Cu–P–Cu 119 to 124°) and 2 Zn. Through its 4 P, Zn shares edges with 4 Ca and 4 Cu, and corners with 8 Ca, 4 Cu and 4 Zn (Zn–P–Zn 112°).", "The formation energy is relative to fcc Ca, fcc Cu, hcp Zn and black P (measured enthalpies usually start from red P or else from white P, which lies higher).", "No lower state came from starting with parallel spins."]}, "run_times": {"relaxation_and_ground_state": ["The learned potential PET-MAD, first guess at the structure, which DFT may not use (10 atoms): 12 s on 4 vCPUs (Intel Xeon).", "r²SCAN single point, 5 runs (10 atoms): from 15 s (196 k-points, light settings) to 29 s (196 k-points, spin-polarised, light settings) on 4 vCPUs (AMD EPYC), summing to 1.7 min.", "r²SCAN relaxation (10 atoms, 256 k-points, 4 steps): 17 s on 16 vCPUs (Intel Xeon).", "r²SCAN single point with band energies (10 atoms, 256 k-points, bands at 148 k-points): 11 s on 16 vCPUs (AMD EPYC).", "Together these used 15 vCPU-minutes."]}}